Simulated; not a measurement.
{"formula": "BaAg2SnSe2S2", "space_group": "C2", "property": "surface energy and band edges", "of": {"face": "(1 1 0)", "terminations": ["half a plane of Ba, with S at 0.68 Å beneath it as cut", "half a plane of Ba, with Se at 0.76 Å beneath it as cut"]}, "method": {"name": "r²SCAN+rVV10 on a slab", "program": "dft"}, "notes": ["The cut leaves half of one plane on each side, and a face that ends in a whole plane can have very different values.", "The cut breaks 5.2 Ba–S (3.31 to 3.38 Å), 5.2 Ba–Se (3.37 Å), 2.6 Ag–S (2.80 Å) and 2.6 Ag–Se (2.98 Å) bonds per nm², for the two new faces together.", "The slab's two sides differ, so its energy and stress are their means, and any pair of numbers is in the order of the terminations.", "The slab is bare and stoichiometric. A learned potential (PET-OMat) chose its cut.", "The values leave out spin–orbit coupling.", "The remaining notes are on the crystal's structure and ground state.", "r²SCAN+rVV10 puts Cu's and Ag's filled d levels too high, so such a compound's gap is typically 0.6 to 1.1 eV too narrow, and can close."], "caution": "Some of these results are doubtful; see the notes after them.", "structure": {"cell": {"a": 10.749, "b": 7.295, "c": 7, "beta": 130.13}, "sites": [["Ag", "4c", 0.183, 0, 0.1677], ["Ba", "2a", 0, 0.4966, 0], ["Sn", "2b", 0, 0.0166, 0.5], ["Se", "4c", 0.1719, 0.8072, 0.465], ["S", "4c", 0.1713, 0.2009, 0.8723]], "relaxed_in": "r²SCAN+rVV10", "starting_structure": "a calculated one from the Open Quantum Materials Database", "slab": {"atoms": 64, "thickness_A": 21.8, "surface_cell": {"a": 7.0, "b": 10.99, "gamma": 90.4}}}, "values": {"mean_surface_energy_J_per_m2": null, "ionisation_energy_eV": null, "electron_affinity_eV": null}, "ground_state": {"method": "r²SCAN+rVV10", "program": "dft", "energy_above_hull_meV_per_atom": 4, "magnetic_order": "none"}, "notes_on_the_results": {"notes": ["As cut, the slab has an electric field inside, from a polar cut or from charge that passes between its sides, and it wasn't relaxed. Another termination of this face needn't have one. Such a field tilts a slab's levels, and makes its energy depend on its thickness. So its figures are unreliable, and none is given as a value."], "on_the_method": {"known_error": "None applies, since it gives no value."}}, "run_times": {"this_property": ["The learned potential PET-OMat, first guess at the structure, which DFT may not use (8 atoms): 12 s on 4 vCPUs (AMD EPYC).", "The learned potential PET-OMat, screening and relaxations of candidate slabs, 5 runs (at most 128 atoms): from 43 s (1 face) to 3.8 min (12 faces) on 16 vCPUs (AMD EPYC), summing to 8.3 min.", "r²SCAN+rVV10 single point, 21 runs: from 17 s (32 atoms, 6 k-points, cell with vacuum) to 8.6 min (96 atoms, 27 k-points, cell with vacuum) on 16 vCPUs, summing to 43 min.", "r²SCAN+rVV10 single point, 5 runs: from 24 s (8 atoms, 160 k-points) to 41 s (8 atoms, 200 k-points) on 4 vCPUs (AMD EPYC), summing to 2.9 min.", "r²SCAN+rVV10 relaxation in a fixed cell, 9 runs (cell with vacuum): from 38 s (24 atoms, 16 k-points, 6 steps) to 7.8 min (96 atoms, 12 k-points, 9 steps) on 16 vCPUs (AMD EPYC), summing to 22 min.", "r²SCAN+rVV10 single point with band energies, 3 runs (cell with vacuum): from 74 s (40 atoms, 20 k-points, bands at 16 k-points) to 2.0 min (48 atoms, 15 k-points, bands at 17 k-points) on 16 vCPUs (AMD EPYC), summing to 4.8 min.", "r²SCAN+rVV10 single point with band energies, 2 runs (8 atoms, bands at 1 k-point): 16 s (80 k-points) and 19 s (100 k-points) on 4 vCPUs (AMD EPYC).", "HSE06 single point with band energies (8 atoms, 80 k-points, bands at 1 k-point): 39 s on 16 vCPUs (AMD EPYC).", "HSE06 single point, 4 runs (cell with vacuum): from 78 s (24 atoms, 9 k-points) to 8.7 min (64 atoms, 4 k-points) on 16 vCPUs (AMD EPYC), summing to 14 min.", "Together these used 25 vCPU-hours.", "These runs were for 6 cuts of its faces together."]}}